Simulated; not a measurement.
{"formula": "C9H13Cl3N2O", "space_group": "P-1", "property": "refractive index and optical absorption", "method": {"name": "r²SCAN+rVV10 by independent particles, moved to HSE06's gap, without excitons, local fields, phonons or spin–orbit coupling", "program": "dft", "known_error": "In our tests on three crystals of molecules or rare-gas atoms the refractive index was 6 to 9% too high, partly because their relaxed cells are denser than the measured ones."}, "notes": ["Local fields, which are strong in a molecule or a molecular ion, would lower the index most along its bonds, and can halve the birefringence, though they hardly changed a carbonate's.", "The onsets rest on HSE06's gap, which is too narrow in such crystals, and leave out excitons, which lower a real edge and so take back much of that error, or reverse it. In our two tests, that gap lay 0.3 and 0.4 eV above the measured edge of absorption.", "Coordinates of k are in the reciprocal axes of the conventional cell.", "The remaining notes are on the crystal's structure and ground state.", "In a crystal of molecules, the gap in r²SCAN+rVV10 was typically 35 to 45% narrower than by G₀W₀ in our tests."], "values": {"refractive_index_at_long_wavelengths": 1.69, "electronic_permittivity": 2.86, "refractive_index_at_589_nm": 1.73, "refractive_index_at_589_nm_by_polarisation": {"at 40° from b": 1.52, "at 49° from a": 1.76, "at 22° from c": 1.89}, "birefringence_at_long_wavelengths": 0.328, "birefringence_at_589_nm": 0.375, "abbe_number": 24, "onset_of_direct_absorption_at_1_per_μm_eV": 4.22, "onset_above_band_gap_eV": 0.03, "onset_of_direct_absorption_at_10_per_μm_eV": 4.22, "direct_absorption_at_589_nm_per_μm": 0, "efficiency_of_an_ideal_solar_cell_0.5_μm_thick_by_direct_absorption_percent": 0.0}, "structure": {"cell": {"a": 7.462, "b": 8.761, "c": 10.872, "alpha": 106.9, "beta": 105.29, "gamma": 104.75}, "sites": [["C", "2i", 0.0016, 0.2425, 0.0277], ["C", "2i", 0.029, 0.8663, 0.7683], ["C", "2i", 0.1426, 0.2716, 0.2547], ["C", "2i", 0.1691, 0.8928, 1.0009], ["C", "2i", 0.182, 0.9485, 0.8945], ["C", "2i", 0.23, 0.5412, 0.69], ["C", "2i", 0.3327, 0.4222, 0.7239], ["C", "2i", 0.3428, 0.7776, 0.4342], ["C", "2i", 0.4588, 0.7412, 0.3411], ["H", "2i", 0.1238, 0.4822, 0.5837], ["H", "2i", 0.1495, 0.5705, 0.7588], ["H", "2i", 0.2261, 0.302, 0.7111], ["H", "2i", 0.2266, 0.6605, 0.4173], ["H", "2i", 0.3111, 0.0544, 0.9119], ["H", "2i", 0.2721, 0.8662, 0.4119], ["H", "2i", 0.3376, 0.6612, 0.7035], ["H", "2i", 0.3503, 0.3329, 0.5288], ["H", "2i", 0.361, 0.6826, 0.2327], ["H", "2i", 0.4406, 0.4805, 0.8297], ["H", "2i", 0.425, 0.1425, 0.6434], ["H", "2i", 0.4401, 0.8343, 0.5429], ["H", "2i", 0.4475, 0.5077, 0.3568], ["O", "2i", 0.2879, 0.3493, 0.3695], ["N", "2i", 0.1489, 0.3206, 0.1478], ["N", "2i", 0.4434, 0.3796, 0.632], ["Cl", "2i", 0.0313, 0.315, 0.8983], ["Cl", "2i", 0.04, 0.9261, 0.6308], ["Cl", "2i", 0.3591, 0.9945, 0.1611]], "relaxed_in": "r²SCAN+rVV10", "starting_structure": "a measured one from the Crystallography Open Database"}, "ground_state": {"method": "r²SCAN+rVV10", "program": "dft", "energy_above_hull_meV_per_atom": 263, "magnetic_order": "none"}, "notes_on_the_results": {"notes": ["Every transition is moved up by 0.81 eV, which makes the least direct gap 4.22 eV, as in HSE06. The band gap in HSE06 is 4.20 eV, and without phonons nothing is absorbed between the two.", "The transition across r²SCAN+rVV10's least direct gap, at the zone-boundary point k = (0.5, −0.5, 0), is weak: its Kane energy 2|p|²/m is 0.90 eV, as a mean over polarisations. The first transition at that point whose mean Kane energy is 1 eV or more lies 1.04 eV higher. But absorption is strong just above that gap, so the transition across the least direct gap doesn't describe the edge.", "Some polarisation reaches 1 per μm at 4.22 eV, and each has done so by 5.16 eV. But they don't all reach it at once until 5.97 eV.", "Up to 11 eV, the mean ε₂, smoothed by 0.1 eV, has 5 peaks, of which the lowest in energy and the most prominent are 3.1 at 4.3 eV, 3.2 at 5.2 eV, 1.4 at 5.9 eV and 3.3 at 6.9 eV.", "The remaining notes are on the crystal's structure and ground state.", "Its volume ends 6% smaller than in the measured structure from which it began. The calculation leaves out thermal and zero-point expansion."]}, "run_times": {"this_property": ["HSE06 single point with band energies (56 atoms, 12 k-points, bands at 7 k-points): 48 s on 32 vCPUs (Intel Xeon).", "r²SCAN+rVV10 single point with independent-particle optics (56 atoms, 36 k-points, 229 bands, k·p interpolation between the k-points): 33 s on 16 vCPUs (Intel Xeon).", "r²SCAN+rVV10 single point with independent-particle optics (56 atoms, 36 k-points, 1 k-point for the optics, 81 empty bands): 47 s on 16 vCPUs (Intel Xeon).", "Together these used 47 vCPU-minutes."]}}